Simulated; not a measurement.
{"formula": "Sc2CoPtC", "space_group": "P4/mmm", "property": "relaxed structure and formation energy", "method": {"name": "r²SCAN", "program": "our DFT code", "known_error": "On magnetic metals in our tests, it missed measured formation enthalpies by 0.08 eV per atom and volumes by 2% on average. Its competing phases and elements may have used any of our builds. Put on one zero, their energies agreed within 0.13 meV per atom in nine of ten, but about one magnetic run in fifty ended in another state."}, "notes": ["A learned potential took the relaxation's first steps, and DFT finished it. No distortion of lower symmetry was looked for, except any that an order of spins or orbitals brings, so the crystal may be unstable against one.", "The values with spin–orbit coupling rest on a further run, with no atom moved and the spins started along c. All the others leave it out. In our tests on six compounds, our DFT code and VASP differed by 0.01 eV per atom on average in the coupling's effect on the formation energy.", "The hull is built from a list of measured and predicted phases of these elements, in the same method. Most of those were relaxed by a learned potential and then loosely by DFT, which in a few left the potential's cell as it was.", "In our tests the cohesive energies of 22 transition metals missed by 0.4 eV per atom on average, and a compound carries its elements' errors in proportion.", "The states at the Fermi level are averaged over about 0.1 eV.", "Our list of phases has no other structure of this formula, so none was compared.", "r²SCAN puts the magnetic metals Cr, Fe and Co too low in energy beside many of their compounds, so one that has been made can seem unstable, most of all where that element is among its competing phases. In our tests, the formation energies of CoSb, Co₂P, Zr₂Co, HfCo₂, FeGe, FeSi and Cr₃Si lay about 0.1 to 0.2 eV per atom above measured ones, but those of Pt's alloys with Cr or Fe (CrPt₃, FePt, FePt₃ and Fe₃Pt) lay about as far below.", "r²SCAN can give a metal moments that are too large, or that the real one lacks, and can choose the wrong order."], "caution": "Some of these results are doubtful; see the notes after them.", "values": {"formation_energy_eV_per_atom": -0.732, "energy_above_hull_meV_per_atom": 51, "cohesive_energy_eV_per_atom": 5.95, "band_gap_eV": 0.0, "states_at_fermi_level_per_eV_per_atom": 0.43, "unenhanced_sommerfeld_coefficient_mJ_per_K2_per_mol_of_atoms": 1.01, "density_g_per_cm3": 7.97, "volume_Å3_per_atom": 14.83, "magnetic_order": "ferromagnetic", "kind_of_order_is_decided_in_this_method": false, "net_moment_μB_per_formula_unit": 1.27, "formation_energy_with_spin_orbit_eV_per_atom": -0.718, "band_gap_with_spin_orbit_eV": 0.0, "states_at_fermi_level_with_spin_orbit_per_eV_per_atom": 0.45, "dimensions_of_bonding": 3, "is_polar": false, "nearest_neighbours_Å": {"Co–C": 1.81, "Sc–C": 2.26, "Sc–Pt": 2.9}, "neighbours": {"Sc": "2 C at 2.26 Å (180° apart), 4 Co at 2.90 Å, 4 Pt at 2.90 Å and 6 Sc (4 at 3.20 and 2 at 3.62 Å)", "Co": "2 C at 1.81 Å (180° apart), 8 Sc at 2.90 Å and 4 Pt at 3.20 Å", "Pt": "8 Sc at 2.90 Å and 4 Co at 3.20 Å", "C": "2 Co at 1.81 Å (180° apart) and 4 Sc at 2.26 Å [CCo₂Sc₄ octahedron]"}, "shortest_distances_of_other_pairs_Å": {"Co–Co": 3.62, "Pt–Pt": 3.62}, "lowest_mixture_of_other_formulas": [{"formula": "ScPt", "space_group": "Cmcm", "share_of_atoms": 0.4, "formation_energy_eV_per_atom": -1.32, "structure_is_from": "OQMD"}, {"formula": "Sc3CoC4", "space_group": "Immm", "share_of_atoms": 0.4, "formation_energy_eV_per_atom": -0.535, "structure_is_from": "the Materials Project"}, {"formula": "ScCo2", "space_group": "Fd-3m", "share_of_atoms": 0.15, "formation_energy_eV_per_atom": -0.275, "structure_is_from": "the Materials Project"}, {"formula": "Co", "share_of_atoms": 0.05}], "energy_above_that_mixture_meV_per_atom": 51}, "structure": {"cell": {"a": 4.526, "c": 3.621}, "sites": [["Sc", "2e", 0, 0.5, 0.5], ["Co", "1a", 0, 0, 0], ["Pt", "1c", 0.5, 0.5, 0], ["C", "1b", 0, 0, 0.5]], "relaxed_in": "r²SCAN", "before_relaxation": {"source": "a calculated one from the Alexandria database", "space_group": "P4/mmm", "cell": {"a": 4.582, "c": 3.574}, "sites": [["Sc", "2e", 0, 0.5, 0.5], ["Co", "1a", 0, 0, 0], ["Pt", "1c", 0.5, 0.5, 0], ["C", "1b", 0, 0, 0.5]]}}, "notes_on_the_results": {"notes": ["The formation energy is relative to hcp Sc (ferromagnetic in r²SCAN, unlike the real metal; the moments lower that metal by about 40 meV per Sc atom), ferromagnetic fcc Co (lower in r²SCAN than its usual form), fcc Pt and graphite.", "The ScPt in the mixture lies 15 meV per atom below a measured form, which is in space group Pm-3m (COD 1523662).", "The magnetic order is undecided, since the lowest states are too close to rank with confidence."]}, "run_times": {"relaxation_and_ground_state": ["The learned potential PET-OMat, first guess at the structure, which DFT may not use (5 atoms): 7 s on 4 vCPUs (Intel Xeon).", "Our DFT code, r²SCAN single point, 11 runs: from 7 s (5 atoms, 175 k-points, spin-polarised) to 41 s (10 atoms, 576 k-points, spin-polarised) on 4 vCPUs (AMD EPYC), summing to 3.4 min.", "Our DFT code, r²SCAN single point, 2 runs (20 atoms, spin-polarised, light settings): 14 s (147 k-points) and 19 s (144 k-points) on 16 vCPUs (AMD EPYC).", "Our DFT code, r²SCAN relaxation, 2 runs (5 atoms): 14 s (448 k-points, 5 steps) and 22 s (504 k-points, spin-polarised, 8 steps) on 4 vCPUs (AMD EPYC).", "Our DFT code, r²SCAN relaxation, 6 runs (spin-polarised): from 10 s (5 atoms, 1,152 k-points, 4 steps) to 30 s (20 atoms, 128 k-points, 5 steps) on 16 vCPUs (AMD EPYC), summing to 98 s.", "Our DFT code, r²SCAN single point (10 atoms, 288 k-points, spin-polarised, light settings): 69 s on 4 vCPUs (AMD EPYC).", "Our DFT code, r²SCAN single point with band energies (5 atoms, 1,152 k-points, bands at 265 k-points, spin-polarised): 12 s on 16 vCPUs (AMD EPYC).", "Our DFT code, r²SCAN single point with density of states (5 atoms, 250 k-points, 2,000-point k-mesh for the density of states, spin-polarised): 15 s on 4 vCPUs (AMD EPYC).", "Our DFT code, r²SCAN+SOC single point with density of states (5 atoms, 250 k-points, 2,000-point k-mesh for the density of states): 18 s on 16 vCPUs (AMD EPYC).", "Together these used 65 vCPU-minutes."]}}